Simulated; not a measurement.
{"film": "amorphous InGaZnO₄", "guest": "In", "charge": "+3", "method": "Plane-wave PAW DFT in our DFT code, at Γ, in fixed periodic cells with one added atom of the guest. Many starts were proposed by a learned potential, and r²SCAN found every structure here, with a cutoff of 330 eV, coarse grids and a held total spin. Energies are single points at those structures, with a free spin and the program's search for lower electronic states, in r²SCAN, r²SCAN+rVV10 and PBEsol at 570 eV, and in HSE06 and DD-PBE0 at 510 eV. (The cutoffs are smooth, and the program's warnings quote their upper ends, 10% higher.) Another method may prefer another site, spin or path than r²SCAN's. DD-PBE0 is PBE0 with 1/ε∞ of exact exchange, here 0.25. A full shell with a wide gap was tested for a magnetic state only in r²SCAN. There is no spin–orbit coupling, and no thermal or zero-point term. A cell's highest filled and lowest empty Kohn–Sham levels are given where they lie at the guest, shifted for its images, which can put them outside the gap.", "cells": "The film is modelled by 6 periodic cells, with no surface, which were chosen from 8 for a low energy and a wide gap. First the learned potential PET-MAD-S 1.6 quenched them from the melt at a median rate of about 60 K/ps, with springs to keep hot anions from pairing. r²SCAN, in an earlier build of our DFT code, then aged each by keeping whichever of over 100 local disturbances lowered it, and r²SCAN+rVV10 relaxed it to zero stress. This record uses 3 of them.", "check_against_measurements": "This film and charge haven't been checked. In the method's main check, which it missed, singly charged ions' barriers in SiO₂ and As₂Se₃ were about a quarter too low. Six looser comparisons were from 56% too low to 31% too high, and four disputed or doubtful measurements were missed by factors of 2 to 9.", "known_errors": "Cells' barriers scatter by a median 21% of their mean. A missed chain leaves a barrier too high, and a missed site too low. Searched twice as hard from another seed, 11 barriers under 2.8 eV moved by a mean of 7% (37% at worst). Higher ones are usually too high: 11 moved by a mean of 12% (39% at worst), mostly downwards. The RPA, at r²SCAN's structures, differed from 113 full shells' barriers by a mean of 4%, and VASP's r²SCAN from 14 barriers by 1%. In cells four times as large, 9 barriers at charge +1 moved by a mean of 1.4%, and 3 other saddles weren't found again. Real films have rarer and deeper traps, and other defects, than a few small cells do.", "film_alone": {"atoms_in_a_cell": {"Ga": 15, "In": 15, "O": 60, "Zn": 15}, "density_g_per_cm3": 6.12, "r²SCAN_permittivity_at_Γ_as_a_median_of_three_cells": {"static": 12.6, "optical": 3.97}, "gap_at_Γ_eV": {"r²SCAN": 1.51, "r²SCAN+rVV10": 1.47, "PBEsol": 0.96, "HSE06": 2.66, "DD-PBE0": 3.38}}, "definitions": "A cell's barrier is the highest top on the lowest chain of hops found that takes the guest from its lowest site to a site at least 10 Å away, and counts from the lowest site. The search, in r²SCAN, pulled the guest from the low sites in many directions, ran elastic bands between some of them, converged the saddles that mattered, and relaxed to both sides of each. The other methods were run only at the first site and r²SCAN's one or two highest tops, so they can miss their own highest. It's that atom's own barrier, with no field and no other defect. The charge is the whole cell's, and the barrier has no correction for its images. The film's strain energy is that of its atoms as they stand, with the guest taken away, over the untouched film. Its lasting change compares the last site with the first, each emptied and relaxed. Two of the film's atoms count as bonded up to 0.33 Å over their covalent radii's sum, unless both are Si, Ge, B or P and they share two or more N, O or C neighbours. A bond is listed as broken or made only if their distance also changes by over 0.5 Å, and a metal's contacts with metals, Si or Ge aren't listed.", "this_charge's_mean_energy_over_the_stablest_at_mid-gap_eV": {"r²SCAN": 0.0, "HSE06": 0.0}, "mean_barrier_eV": {"r²SCAN": 3.07, "r²SCAN+rVV10": 3.06, "PBEsol": 2.85, "HSE06": 3.07, "DD-PBE0": 3.08}, "methods_spread_percent_of_r²SCAN's": 7, "methods_agree_on_the_cells'_order": false, "rates": {"about": "log₁₀ of the rate a second of such a move, from each method's mean barrier, with an assumed prefactor of 10¹³ a second, no field, and the film and the charge unchanged. An error of 0.2 eV is 1.5 powers of ten at 400 °C.", "100 °C": {"r²SCAN": -28.5, "r²SCAN+rVV10": -28.3, "PBEsol": -25.5, "HSE06": -28.5, "DD-PBE0": -28.6, "r²SCAN's_slowest_and_fastest_cells": [-34.9, -15.6]}, "400 °C": {"r²SCAN": -10.0, "r²SCAN+rVV10": -9.9, "PBEsol": -8.3, "HSE06": -10.0, "DD-PBE0": -10.1, "r²SCAN's_slowest_and_fastest_cells": [-13.5, -2.8]}}, "by_cell": {"cell 1": {"search": "10 paths that a learned potential proposed, 459 pulls and 13 bands met 181 sites and 54 converged saddles, in 15,329 force calls, of which the last 3,756 gained little or nothing.", "barrier_eV": {"r²SCAN": 2.11, "r²SCAN+rVV10": 2.1, "PBEsol": 1.95, "HSE06": 2.16, "DD-PBE0": 2.17}, "r²SCAN": {"lowest_site": {"film's_bonds_changed": {"broken": {"Ga–O": 1, "In–O": 2, "Zn–O": 4}, "made": {"Ga–O": 1, "In–O": 1, "Zn–O": 3}}, "neighbours_Å": "O 2.00, O 2.06, O 2.08, O 2.16", "guest's_Bader_charge_e": 1.9, "cell's_moment_μB": 0, "film's_strain_energy_eV": 5.07}, "highest_top": {"distance_from_the_lowest_site_Å": 8.5, "film's_bonds_changed_since_then": {"broken": {"Ga–O": 2, "In–O": 3, "Zn–O": 7}, "made": {"In–O": 3, "Zn–O": 5}}, "neighbours_Å": "O 2.08, O 2.12, O 2.14, O 2.17, O 2.65", "guest's_Bader_charge_e": 1.92, "cell's_moment_μB": 0, "film's_strain_energy_eV": 6.85, "atoms_within_3.6_Å_of_the_guest_xyz": "O -1.89 -0.42 -0.77; O 0.41 1.52 -1.42; O 1.46 0.99 1.21; O 0.99 -1.58 -1.10; O -0.64 -0.32 2.55; O -2.07 1.53 1.19; O -1.01 -2.52 0.94; Zn 0.97 -2.72 0.45; Ga -2.02 -2.25 -0.65; Zn 0.05 1.59 2.72; Ga -2.94 1.09 -0.41; Zn 1.32 0.47 -2.85; In 2.22 2.24 -0.48; O 3.01 0.22 -1.18; O 1.98 -1.82 1.83; Zn 3.11 -0.60 0.76; Ga 1.08 -0.84 3.11"}, "hops": [{"neighbours_there_Å": "O 2.05, O 2.07, O 2.18, O 2.29, O 2.31, O 2.38", "guest_moves_Å": 1.6, "film's_largest_move_Å": 1.3, "lesser_sites_passed": 1}, {"neighbours_at_the_top_Å": "O 2.02, O 2.06, O 2.09, O 2.34, O 2.48", "neighbours_there_Å": "O 2.12, O 2.12, O 2.18, O 2.23, O 2.27, O 2.35", "guest_moves_Å": 2.3, "film's_largest_move_Å": 2.0, "lesser_sites_passed": 2}, {"neighbours_at_the_top_Å": "O 2.04, O 2.06, O 2.09, O 2.23, O 2.24, O 2.53", "neighbours_there_Å": "O 2.02, O 2.06, O 2.07, O 2.26, O 2.35, O 2.40", "guest_moves_Å": 4.2, "film's_largest_move_Å": 1.8, "lesser_sites_passed": 6}, {"neighbours_at_the_top_Å": "O 2.02, O 2.09, O 2.13, O 2.15, O 2.31", "neighbours_there_Å": "O 2.08, O 2.15, O 2.15, O 2.18, O 2.24, O 2.30", "guest_moves_Å": 1.6, "film's_largest_move_Å": 1.5}, {"neighbours_at_the_top_Å": "O 2.00, O 2.07, O 2.15, O 2.53, O 2.54, O 2.61", "neighbours_there_Å": "O 2.00, O 2.06, O 2.07, O 2.10", "guest_moves_Å": 2.2, "film's_largest_move_Å": 1.6, "lesser_sites_passed": 1}, {"neighbours_at_the_top_Å": "O 2.08, O 2.12, O 2.14, O 2.17, O 2.65", "guest_moves_Å": 3.4, "film's_largest_move_Å": 2.6, "lesser_sites_passed": 2}], "film's_bonds_changed_at_the_end": {"broken": {"Ga–O": 1, "In–O": 2, "Zn–O": 7}, "made": {"In–O": 3, "Zn–O": 7}}, "lasting_change_in_the_film_eV": 0.35}}, "cell 2": {"search": "9 paths that a learned potential proposed, 474 pulls and 15 bands met 300 sites and 56 converged saddles, in 26,559 force calls, of which the last 1,587 gained little or nothing. It had gone on from a lower site that was found after it first ended.", "barrier_eV": {"r²SCAN": 3.54, "r²SCAN+rVV10": 3.56, "PBEsol": 3.34, "HSE06": 3.47, "DD-PBE0": 3.49}, "r²SCAN": {"lowest_site": {"film's_bonds_changed": {"broken": {"Ga–O": 6, "In–O": 9, "Zn–O": 13}, "made": {"Ga–O": 6, "In–O": 13, "Zn–O": 13}}, "neighbours_Å": "O 2.10, O 2.18, O 2.22, O 2.24, O 2.28, O 2.33", "guest's_Bader_charge_e": 1.98, "cell's_moment_μB": 0, "film's_strain_energy_eV": 3.58}, "highest_top": {"distance_from_the_lowest_site_Å": 3.5, "film's_bonds_changed_since_then": {"broken": {"Ga–O": 1, "In–O": 2, "Zn–O": 2}, "made": {"Ga–O": 1, "In–O": 2, "Zn–O": 3}}, "neighbours_Å": "O 1.99, O 2.00, O 2.13, O 2.18", "guest's_Bader_charge_e": 1.83, "cell's_moment_μB": 0, "film's_strain_energy_eV": 4.93}, "hops": [{"top_eV": 3.54, "neighbours_at_the_top_Å": "O 1.99, O 2.00, O 2.13, O 2.18", "next_site_eV": 0.16, "neighbours_there_Å": "O 2.09, O 2.13, O 2.13, O 2.13, O 2.25", "guest_moves_Å": 3.5, "film's_largest_move_Å": 3.2, "lesser_sites_passed": 9}, {"top_eV": 2.37, "top_is": "the highest point of a pull or a band, as no saddle converged", "neighbours_at_the_top_Å": "O 1.98, O 2.04, O 2.08, O 2.66", "next_site_eV": 0.77, "neighbours_there_Å": "O 2.07, O 2.12, O 2.12, O 2.14, O 2.27", "guest_moves_Å": 0.1, "film's_largest_move_Å": 1.3, "lesser_sites_passed": 3}, {"top_eV": 2.75, "top_is": "the highest point of a pull or a band, as no saddle converged", "next_site_eV": 0.92, "neighbours_there_Å": "O 2.04, O 2.04, O 2.15, O 2.17, O 2.66", "guest_moves_Å": 0.6, "film's_largest_move_Å": 1.3}, {"top_eV": 3.14, "top_is": "a site with next to no barrier beside it", "neighbours_at_the_top_Å": "O 2.04, O 2.05, O 2.09, O 2.36, O 2.38, O 2.66", "next_site_eV": 1.06, "neighbours_there_Å": "O 2.04, O 2.04, O 2.07, O 2.25, O 2.32, O 2.64", "guest_moves_Å": 7.3, "film's_largest_move_Å": 2.9, "lesser_sites_passed": 8}, {"top_eV": 3.45, "neighbours_at_the_top_Å": "O 2.06, O 2.06, O 2.07, O 2.13, O 2.62", "next_site_eV": 1.32, "neighbours_there_Å": "O 2.07, O 2.10, O 2.14, O 2.19, O 2.36, O 2.63", "guest_moves_Å": 2.6, "film's_largest_move_Å": 3.0, "lesser_sites_passed": 4}, {"top_eV": 3.37, "neighbours_at_the_top_Å": "O 2.04, O 2.10, O 2.14, O 2.24, O 2.33, O 2.64", "next_site_eV": 2.56, "neighbours_there_Å": "O 2.06, O 2.08, O 2.16, O 2.20, O 2.23, O 2.50, In 2.87", "guest_moves_Å": 4.6, "film's_largest_move_Å": 1.4, "lesser_sites_passed": 2}], "film's_bonds_changed_at_the_end": {"broken": {"Ga–O": 1, "In–O": 4, "Zn–O": 9}, "made": {"Ga–O": 3, "In–O": 2, "Zn–O": 7}}, "lasting_change_in_the_film_eV": -0.23}}, "cell 3": {"search": "20 paths that a learned potential proposed, 287 pulls and 17 bands met 255 sites and 85 converged saddles, in 21,456 force calls, of which the last 5,476 gained little or nothing. It had gone on from a lower site that was found after it first ended.", "barrier_eV": {"r²SCAN": 3.54, "r²SCAN+rVV10": 3.53, "PBEsol": 3.26, "HSE06": 3.58, "DD-PBE0": 3.58}, "r²SCAN": {"lowest_site": {"film's_bonds_changed": {"broken": {"Ga–O": 7, "In–O": 6, "Zn–O": 11}, "made": {"Ga–O": 5, "In–O": 5, "Zn–O": 11}}, "neighbours_Å": "O 2.14, O 2.16, O 2.25, O 2.25, O 2.29, O 2.29", "guest's_Bader_charge_e": 1.96, "cell's_moment_μB": 0, "film's_strain_energy_eV": 4.7, "atoms_within_3.6_Å_of_the_guest_xyz": "O -0.69 0.42 -1.98; O -0.28 -2.09 -0.49; O 0.87 -0.44 2.02; O 1.94 -0.55 -1.00; O -2.18 0.31 0.62; O 0.20 2.09 0.91; Ga 0.36 1.35 2.56; In 1.34 0.27 -2.90; In -1.36 -1.67 -2.38; Ga -2.22 -0.25 2.34; O 1.42 2.28 -2.15; In 1.60 -2.74 -1.34; Zn -1.82 -2.92 0.37; O -1.76 -2.12 2.12; Zn 0.11 -2.20 2.74; Zn 3.59 -0.01 -0.11"}, "highest_top": {"distance_from_the_lowest_site_Å": 8.8, "film's_bonds_changed_since_then": {"broken": {"In–O": 4, "Zn–O": 8}, "made": {"In–O": 5, "Zn–O": 7}}, "neighbours_Å": "O 2.06, O 2.13, O 2.19, O 2.28, O 2.29, O 2.56", "guest's_Bader_charge_e": 1.95, "cell's_moment_μB": 0, "film's_strain_energy_eV": 7.09}, "hops": [{"top_eV": 2.48, "neighbours_at_the_top_Å": "O 1.98, O 2.03, O 2.08", "next_site_eV": 0.17, "neighbours_there_Å": "O 2.13, O 2.16, O 2.16, O 2.17, O 2.18, O 2.37", "guest_moves_Å": 4.5, "film's_largest_move_Å": 3.0, "lesser_sites_passed": 7}, {"top_eV": 2.69, "top_is": "the highest point of a pull or a band, as no saddle converged", "next_site_eV": 0.43, "neighbours_there_Å": "O 2.00, O 2.08, O 2.18, O 2.22, O 2.23", "guest_moves_Å": 2.1, "film's_largest_move_Å": 2.2, "lesser_sites_passed": 2}, {"top_eV": 3.54, "neighbours_at_the_top_Å": "O 2.06, O 2.13, O 2.19, O 2.28, O 2.29, O 2.56", "next_site_eV": 0.4, "guest_moves_Å": 4.6, "film's_largest_move_Å": 3.5, "lesser_sites_passed": 7}, {"top_eV": 1.07, "neighbours_at_the_top_Å": "O 1.98, O 2.02, O 2.04, O 2.32", "next_site_eV": 0.59, "neighbours_there_Å": "O 1.97, O 2.08, O 2.15, O 2.23, O 2.32", "guest_moves_Å": 1.8, "film's_largest_move_Å": 0.8}], "film's_bonds_changed_at_the_end": {"broken": {"Ga–O": 3, "In–O": 7, "Zn–O": 11}, "made": {"Ga–O": 5, "In–O": 7, "Zn–O": 8}}, "lasting_change_in_the_film_eV": 0.35}}}, "doubts": ["Some of these results are doubtful; see the notes after them."], "notes_on_the_results": {"doubts": ["The search in cell 2 was still finding lower chains or sites near its end."]}, "run_times": ["further relaxations at one charge, in r²SCAN at the searches' cutoff, in our DFT code, 3 runs (106 atoms): 977 to 1,627 s each on 8 vCPUs (AMD EPYC, Intel Xeon).", "a stretch of the search for hops, in r²SCAN at the searches' cutoff, in our DFT code, 12 runs (106 atoms): 683 to 7,521 s each on 8 vCPUs (AMD EPYC, Intel Xeon).", "searches for saddles and their ends with a learned potential, and not DFT, 10 runs (106 atoms): 265 to 914 s each on one shared H100.", "saddles from proposed paths, in r²SCAN at the searches' cutoff, in our DFT code, 3 runs (106 atoms): 2,192 to 5,772 s each on 8 vCPUs (AMD EPYC, Intel Xeon).", "a stretch of the search for hops, in r²SCAN at the searches' cutoff, in our DFT code (106 atoms): 1,957 s on 16 vCPUs (Intel Xeon).", "single points in r²SCAN, with the search for lower states, in our DFT code, 14 runs (105 to 106 atoms): 48 to 542 s each on 8 vCPUs (AMD EPYC, AMD EPYC 9755).", "single points in r²SCAN, then r²SCAN+rVV10, then PBEsol, with the search for lower states, in our DFT code, 8 runs (106 atoms): 92 to 183 s each on 8 vCPUs (AMD EPYC, AMD EPYC 9755).", "single points in HSE06, then DD-PBE0, with the search for lower states, in our DFT code, 6 runs (106 atoms): 26 to 35 s each on one H100.", "single points in HSE06, then DD-PBE0, with the search for lower states, in our DFT code, 2 runs (106 atoms): 925 to 1,680 s each on 16 vCPUs (Intel Xeon).", "relaxations of the film with the guest taken out, in r²SCAN at the searches' cutoff, in our DFT code, 5 runs (105 atoms): 303 to 516 s each on 4 vCPUs (AMD EPYC 9755, Intel Xeon).", "bands that could complete a lower chain, in r²SCAN at the searches' cutoff, in our DFT code, 3 runs (106 atoms): 37 to 56 s each on one H100.", "a stretch of the search for hops, in r²SCAN at the searches' cutoff, in our DFT code, 4 runs (106 atoms): 293 to 1,454 s each on one H100.", "saddles from proposed paths, in r²SCAN at the searches' cutoff, in our DFT code, 2 runs (106 atoms): 107 to 223 s each on one H100."]}